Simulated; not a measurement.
{"material": "amorphous Si₇₀B₃₀ oxynitride with 43% N", "nominal_atomic_percent": {"B": 11.89, "N": 25.95, "O": 34.4, "Si": 27.75}, "how_its_cells_were_made": "The learned potential PET-MAD-S 1.6 cooled 6 melts of about 100 atoms (starting temperature 3900 to 4400 K) at 110 to 120 K/ps, with its pressure corrected to DFT's, to 45% of their starting temperature, and then to 300 K in a few ps. VASP, in r²SCAN+rVV10 without spin, then relaxed each glass's atoms and volume at 0 K. Springs kept the hot anions from pairing. So fast a quench leaves more disorder than a real glass has, and the composition may really crystallise or unmix.", "caution": "Some of these results are doubtful; see the notes after them.", "cell": "Number 3 of 6. One cell's values scatter about the glass's.", "atoms_in_the_cell": {"B": 12, "N": 26, "O": 33, "Si": 27}, "structure": {"method": "A learned potential's quench, last relaxed in r²SCAN+rVV10 by our DFT code.", "cubic_cell_side_angstrom": 10.453, "positions_angstrom": {"B": [[3.43, 5.89, 8.32], [9.27, 1.67, 8.85], [1.77, 7.6, 7.42], [1.5, 9.24, 0.16], [10.39, 8.93, 6.28], [5.83, 3.44, 1.77], [7.13, 1.26, 1.85], [8.75, 8.07, 7.96], [0.77, 2.29, 7.88], [0.89, 0.42, 9.0], [6.93, 5.52, 0.88], [0.41, 3.0, 2.97]], "N": [[9.7, 3.95, 2.89], [0.83, 2.03, 1.96], [9.75, 2.34, 7.66], [7.86, 1.44, 9.16], [5.78, 6.16, 0.22], [7.61, 9.45, 4.76], [10.26, 1.02, 9.75], [5.06, 6.59, 2.49], [3.22, 0.45, 2.98], [1.33, 3.3, 8.75], [5.9, 2.02, 1.5], [3.74, 2.76, 4.82], [1.3, 8.76, 6.8], [9.21, 8.03, 6.54], [2.75, 5.25, 3.54], [6.99, 4.31, 1.7], [9.6, 3.41, 0.22], [3.76, 4.69, 9.19], [2.26, 6.58, 8.02], [3.19, 2.03, 0.21], [6.92, 4.51, 8.97], [1.38, 0.96, 7.76], [5.06, 8.89, 3.84], [0.97, 3.29, 4.29], [8.43, 1.84, 1.69], [4.78, 6.39, 7.96]], "O": [[3.06, 0.24, 5.61], [4.88, 0.02, 10.36], [5.51, 0.88, 4.53], [5.34, 4.41, 6.38], [4.55, 3.93, 1.97], [5.47, 2.38, 9.32], [4.38, 8.06, 9.86], [1.34, 7.91, 0.18], [1.5, 9.73, 9.36], [9.16, 4.23, 5.68], [0.84, 6.64, 2.28], [6.25, 9.52, 8.51], [7.84, 0.26, 6.9], [10.16, 10.07, 5.57], [0.44, 6.01, 4.66], [2.68, 4.5, 6.13], [8.09, 7.09, 8.61], [6.92, 0.02, 2.4], [1.07, 5.25, 0.06], [3.69, 9.76, 7.94], [4.76, 6.57, 5.12], [1.6, 10.11, 1.19], [9.65, 5.1, 8.67], [3.19, 6.17, 1.04], [8.85, 9.26, 8.68], [3.64, 2.56, 7.68], [7.23, 7.09, 4.06], [2.39, 8.06, 3.82], [8.71, 1.73, 5.08], [8.21, 5.86, 0.42], [7.23, 2.83, 7.01], [6.89, 6.89, 6.45], [3.74, 8.59, 1.59]], "Si": [[7.79, 7.84, 5.45], [7.63, 10.33, 8.43], [6.28, 10.06, 3.85], [8.58, 3.62, 1.63], [3.5, 9.12, 3.08], [3.98, 3.5, 6.4], [9.94, 1.8, 0.8], [5.58, 7.26, 3.89], [8.71, 2.8, 6.34], [4.74, 9.42, 9.12], [6.89, 2.8, 8.62], [5.47, 6.07, 6.48], [3.95, 5.36, 2.38], [10.18, 4.51, 4.45], [2.41, 10.22, 7.02], [3.88, 1.11, 4.48], [2.49, 3.92, 4.6], [4.87, 1.59, 0.19], [1.64, 6.59, 3.68], [8.23, 5.63, 9.23], [5.39, 5.36, 9.22], [2.28, 1.12, 1.6], [8.61, 0.16, 5.51], [3.01, 3.13, 9.16], [1.55, 6.51, 0.85], [0.19, 4.25, 9.62], [4.59, 7.32, 0.88]]}}, "density": {"method": "The volume that VASP's r²SCAN+rVV10 gave after the learned potential's quench.", "known_error": "It was 4% from the measured density (root mean square) in 45 oxide glasses and dense films.", "g_per_cm3": 2.59}, "thermal_conductivity": {"method": "Calculated by the harmonic theory of Allen and Feldman, in r²SCAN+rVV10 without spin, by our plane-wave PAW DFT code. That relaxed the cell's atoms again at its volume, to 0.003 eV/Å, and found its force constants by perturbation theory, at 500 eV and Γ. They were interpolated to 4×4×4 wavevectors, with the long-ranged forces of the Born charges. A mode's diffusivity sums its couplings to the others by the heat flux, and we gave that sum's delta function a Gaussian's standard deviation of 1.9 meV, which is four spacings of the lower half of the modes. The modes have Bose–Einstein statistics, and the structure is frozen at every temperature. Anharmonicity, the long free paths of sound waves, any electrons' heat and a film's interfaces are left out.", "known_error": "It usually reads low, and it failed its check on films. For about 55 bulk oxide glasses at room temperature, it gave a median 0.8 of the measured value, and 0.65 to 1.1 for eight in ten. About a quarter of those were measured as diffusivities, which we multiplied by our own heat capacities. For 19 oxide and nitride films the median was 0.8 too, but that range was 0.5 to 1.6, and it predicted the changes between one laboratory's films no better than assuming none. In–Zn and In–Ga–Zn oxides read 0.45 to 0.75, and no oxide of Hf or Zr could be checked. Other temperatures are nearly unchecked, and the cold values can be much lower still, as Si₃N₄'s was at 100 K.", "at_300_k_w_per_m_k": 1.02, "along_x_y_and_z_at_300_k_w_per_m_k": [1.07, 1.1, 0.891], "by_temperature_w_per_m_k": {"100 K": 0.394, "150 K": 0.616, "200 K": 0.787, "250 K": 0.919, "300 K": 1.02, "400 K": 1.16, "500 K": 1.25, "600 K": 1.31}}, "dielectric_response": {"method": "Perturbation theory in r²SCAN+rVV10 by our DFT code, on a shifted 2×2×2 mesh, with the ions' part from the harmonic modes at Γ. One soft mode can dominate that part in a cell.", "known_error": "These weren't themselves checked against measurements. In 356 oxide cells both constants were a median 2% above those of a method in VASP, whose static constant erred by about 25% against measured oxides. That one was 1.6 to 1.8 times too high for five of nine films with much La or Zr, and only 0.4 to 0.6 of the four highest measured constants, those of Nb₂O₅, SrTa₂O₆, LaLuO₃ and a bismuth borate.", "electronic_dielectric_constant": 2.98, "static_dielectric_constant": 5.52, "mean_born_charges_e": {"B": 2.05, "N": -2.09, "O": -1.78, "Si": 3.27}}, "notes_on_the_results": {"caution": ["In this cell, as last relaxed in r²SCAN+rVV10 by our DFT code, boron has only two neighbours within 2 Å at 1 of 12 sites. The learned potential's fast quench often leaves such atoms, which a real glass needn't have. In r²SCAN+rVV10, cells with them typically have a harmonic mode at 1,800 to 2,100 cm⁻¹, which cells without them lack."]}, "run_times": ["r²SCAN+rVV10 relaxation, perturbation theory with a field and Allen–Feldman sums in our DFT code (98 atoms): 393 s on 16 vCPUs (AMD EPYC)."]}